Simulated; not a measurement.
{"capacitor": "A film of tetragonal (P4mm) KNbO₃ (001), 17 cation planes thick, ending in KO, at the polar bulk's lattice, between MoO₂-ended SrMoO₃(001) electrodes", "model": "It's a periodic stack at 0 K, which starts as one domain with abrupt, coherent interfaces, though the search may move their outermost anions. One slab of the electrode joins the film's top to the next image's bottom, which shorts the capacitor. The cell's area is 15.8 Å², each plane has 1 of the film's cations, and the electrodes are strained onto it. All but three planes at each face of the film move sideways as one, so in its middle the octahedra can't tilt, nor the film polarise in its plane. Each electrode is centred on the fourfold axis of a simple perovskite's cell, and the stack is held to whatever symmetry it has.", "method": "Plane-wave PAW DFT in VASP 6.6.1 at 520 eV, with 6 irreducible k-points, Gaussian smearing of 0.15 eV and no spin. For each face the learned potential PET-MAD proposed structures, from the registries that keep a simple perovskite's fourfold axis, at one orientation of the electrode. The whole stack's atoms and its third cell vector were then relaxed in r²SCAN+rVV10, with PET-MAD proposing the steps. Every other method is a single point on that structure. A barrier is the distance from the Fermi level to the film's band edge, extrapolated to its outermost cations along the straight line of the electrostatic potential at its middle's atoms, whose slope is the field. In a polar (001) fluorite that line is fitted with a tail from each face, which falls to 31% a plane, so its field is the one that the middle would have without the faces' distortions. r²SCAN+rVV10's edges are those of a crystal that repeats the film's middle, on a Γ-centred mesh and without spin–orbit coupling. Each other method's edges are those, moved by its difference from r²SCAN+rVV10 in the bulk. r²SCAN+rVV10, PBEsol, LDA and RPBE, whose gaps are too small, are each self-consistent in the whole stack, as is TASK, whose gap is wider. The values with HSE06's edges keep r²SCAN+rVV10's potential and Fermi level in the stack. The polarisation is the Berry phase of the crystal that repeats the middle, and the displacement field adds the electrons' response to the film's field, by PBEsol's optical permittivity. A layer's offset is null where it lacks a fifth or more of the bulk's anions. A contact is a pair within 1.2 times the sum of its covalent radii, and isn't a bond where anions lie between two metals.", "known_errors": "These ideal interfaces miss our marks against measured ones, which are rough, oxidised and full of defects. Our 52 barriers with HSE06's edges are a mean of 0.6 eV (28%) off, counting three that we couldn't calculate as wholly wrong, and their changes between electrodes 0.47 eV (94%), with 71% of signs right. In GaN the Fermi level always came out too near the valence band, by up to 1.2 eV. In our own tests, HSE06 in the whole stack differed from its edges alone by a mean of 0.15 eV, and by up to 0.7 (25%). An electrode twice as thick moved two stacks' barriers by up to 0.07 eV (3%), and Quantum ESPRESSO matched VASP's PBEsol barriers to a mean of 0.01 eV (under 1%). The barriers' changes on switching also miss our mark. Eight are a mean of 0.7 eV (130%) from measured ones, which is worse than guessing no change. SrRuO₃'s screening length on BaTiO₃ is 2.1 and 3.4 times two measured ones. An electrode twice as thick moved two stacks' changes by 0.05 eV (14 and 10%). Faces of nearly the same energy can have very different barriers, and the search can miss a lower one. Between HfO₂, Hf₀.₅Zr₀.₅O₂ and ZrO₂ on one electrode, beyond the usual shift between those films, 30% of the barriers differed by over 0.25 eV (14% of their mean), and the worst by 2.5 eV, which can reverse the change on switching. So such a difference may come from the face that was found, and not from the film or electrode.", "numerical_checks": "The relaxation took 12 DFT points, and left a largest force of 0.021 eV/Å. A single point with spin ended with moments of up to 1.01 µB, on Mo, and an energy 0.102 eV a cell lower. A finer k-mesh moves PBEsol's barriers by up to 0.130 eV (8.4% of its gap), and the voltage across the film from -0.435 to -0.385 V (by 11%). Spin moves r²SCAN+rVV10's barriers by up to 0.020 eV (1.0% of its gap), and the voltage across the film from -0.502 to -0.536 V (by 7%).", "doubts": ["Some of these results are doubtful; see the notes after them."], "the_film's_bulk": {"lattice": "stress-free", "atoms_in_its_cell": 5, "that_cell's_r²SCAN+rVV10_edges_A": [3.97, 3.97, 4.063], "angles_deg": [90.0, 90.0, 90.0], "gaps_eV": {"r²SCAN+rVV10": 1.98, "PBEsol": 1.55, "LDA": 1.53, "RPBE": 1.64, "TASK": 2.44, "HSE06": 2.91}, "the_polar_phase's_r²SCAN+rVV10_polarisation_across_the_film_uC_per_cm2": 37.8, "its_PBEsol_optical_permittivity": 5.02}, "the_electrodes": {"crystal": "cubic perovskite SrMoO₃", "face": "MoO₂-ended SrMoO₃(001)", "r²SCAN+rVV10_bulk_a_b_c_A": [3.982, 3.982, 3.982], "principal_strains_to_fit_the_film_percent": [-0.3, -0.3], "atomic_planes": 7, "atoms_in_its_first_plane": {"Mo": 1, "O": 2}}, "on_switching": {"about": "The downward state is the upward one inverted. Each electrode keeps one registry in both polarities, but its bonding can change. The effective screening length is ε₀ times the barrier's change over the displacement field's, and is negative where that bonding outweighs the imperfect screening.", "either_electrode": {"electron_barrier_with_the_polarisation_pointing_away_less_towards_it_eV": {"the_methods_agree_in_sign": "yes", "PBEsol_on_a_finer_k-mesh": 0.39, "r²SCAN+rVV10_with_spin": 0.54}}}, "polarised_upwards": {"outcome": "It stays polar, with 84% of the bulk's polarisation across its middle.", "between_the_outermost_cation_planes_A": 32.25, "barriers_at_the_bottom_and_top_eV": {"r²SCAN+rVV10": {"for_electrons": [0.07, -0.43], "for_holes": [1.91, 2.41]}, "PBEsol": {"for_electrons": [0.0, -0.44], "for_holes": [1.55, 1.99]}, "LDA": {"for_electrons": [-0.01, -0.44], "for_holes": [1.53, 1.96]}, "RPBE": {"for_electrons": [0.02, -0.43], "for_holes": [1.62, 2.07]}, "TASK": {"for_electrons": [0.15, -0.45], "for_holes": [2.29, 2.89]}, "PBEsol_on_a_finer_k-mesh": {"for_electrons": [0.08, -0.31], "for_holes": [1.47, 1.86]}, "r²SCAN+rVV10_with_spin": {"for_electrons": [0.09, -0.45], "for_holes": [1.89, 2.43]}}, "r²SCAN+rVV10_in_the_middle": {"upward_polarisation_of_its_structure_at_no_field_uC_per_cm2": 31.5, "upward_displacement_field_uC_per_cm2": 30.9, "strain_across_the_film_percent": -0.6}, "r²SCAN+rVV10_cation_planes_from_the_bottom": {"height_A": [0.0, 2.06, 4.03, 6.11, 8.07, 10.15, 12.1, 14.19, 16.15, 18.23, 20.19, 22.26, 24.22, 26.29, 28.25, 30.28, 32.25], "cations'_offset_above_their_layer's_anions_A": [0.09, 0.14, 0.09, 0.13, 0.08, 0.13, 0.08, 0.13, 0.08, 0.13, 0.08, 0.13, 0.07, 0.11, 0.06, 0.06, 0.03], "that_offset_in_the_bulk_A": [0.11, 0.16, 0.11, 0.16, 0.11, 0.16, 0.11, 0.16, 0.11, 0.16, 0.11, 0.16, 0.11, 0.16, 0.11, 0.16, 0.11], "states_at_the_Fermi_level_per_eV_and_cation": [0.0094, 0.13, 0.0017, 0.022, 0.00029, 0.008, 0.00018, 0.014, 0.00049, 0.051, 0.0013, 0.13, 0.0026, 0.23, 0.004, 0.29, 0.0092], "cations'_mean_Bader_charge_e": [0.84, 2.84, 0.83, 2.85, 0.83, 2.86, 0.83, 2.86, 0.83, 2.86, 0.83, 2.85, 0.83, 2.84, 0.83, 2.81, 0.83]}, "r²SCAN+rVV10_interfaces": {"bottom": {"outermost_cations_to_the_electrode's_first_plane_A": 2.06, "that_plane's_buckling_A": 0.13, "outermost_non-metals'_heights_beyond_those_cations_A": {"O": [0.09]}, "contacts_from_the_film_to_the_electrode": [{"pair": "O–Mo", "per_nm2": 6.3, "shortest_and_mean_A": [1.88, 1.88]}, {"pair": "K–O", "per_nm2": 25.4, "shortest_and_mean_A": [2.89, 2.89]}, {"pair": "K–Mo", "per_nm2": 25.4, "shortest_and_mean_A": [3.43, 3.43]}, {"pair": "K–Sr", "per_nm2": 6.3, "shortest_and_mean_A": [3.9, 3.9]}], "Bader_charge_of_the_electrode's_nearer_half_e_per_nm2": 1.29, "outermost_non-metals'_mean_Bader_charges_e": {"O": -1.09}, "search": "Of 2 structures relaxed on PET-MAD, no other was distinct and low enough to try in DFT."}, "top": {"outermost_cations_to_the_electrode's_first_plane_A": 2.01, "that_plane's_buckling_A": 0.07, "outermost_non-metals'_heights_beyond_those_cations_A": {"O": [-0.03]}, "contacts_from_the_film_to_the_electrode": [{"pair": "O–Mo", "per_nm2": 6.3, "shortest_and_mean_A": [1.99, 1.99]}, {"pair": "K–O", "per_nm2": 25.4, "shortest_and_mean_A": [2.84, 2.84]}, {"pair": "K–Mo", "per_nm2": 25.4, "shortest_and_mean_A": [3.42, 3.42]}, {"pair": "K–Sr", "per_nm2": 6.3, "shortest_and_mean_A": [3.87, 3.87]}], "Bader_charge_of_the_electrode's_nearer_half_e_per_nm2": 0.69, "outermost_non-metals'_mean_Bader_charges_e": {"O": -1.15}, "search": "Of 2 structures relaxed on PET-MAD, no other was distinct and low enough to try in DFT."}}, "r²SCAN+rVV10_structure": {"formula": "K9O36Nb8Mo4Sr3", "cell_A": [[3.97, 0.0, 0.0], [0.0, 3.97, 0.0], [0.0, 0.0, 48.1]], "atoms_x_y_z_A": "O 0.00 1.98 -5.97; O 1.98 0.00 -5.97; Mo 1.98 1.98 -5.96; O 1.98 1.98 -3.99; Sr 0.00 0.00 -3.90; O 0.00 1.98 -2.10; O 1.98 0.00 -2.10; Mo 1.98 1.98 -1.97; O 1.98 1.98 -0.09; K 0.00 0.00 0.00; O 1.98 0.00 1.93; O 0.00 1.98 1.93; Nb 1.98 1.98 2.06; O 1.98 1.98 3.94; K 0.00 0.00 4.03; O 1.98 0.00 5.97; O 0.00 1.98 5.97; Nb 1.98 1.98 6.11; O 1.98 1.98 7.98; K 0.00 0.00 8.07; O 1.98 0.00 10.01; O 0.00 1.98 10.01; Nb 1.98 1.98 10.15; O 1.98 1.98 12.02; K 0.00 0.00 12.10; O 1.98 0.00 14.05; O 0.00 1.98 14.05; Nb 1.98 1.98 14.19; O 1.98 1.98 16.06; K 0.00 0.00 16.15; O 1.98 0.00 18.10; O 0.00 1.98 18.10; Nb 1.98 1.98 18.23; O 1.98 1.98 20.11; K 0.00 0.00 20.19; O 1.98 0.00 22.13; O 0.00 1.98 22.13; Nb 1.98 1.98 22.26; O 1.98 1.98 24.15; K 0.00 0.00 24.22; O 1.98 0.00 26.17; O 0.00 1.98 26.17; Nb 1.98 1.98 26.29; O 1.98 1.98 28.19; K 0.00 0.00 28.25; O 1.98 0.00 30.22; O 0.00 1.98 30.22; Nb 1.98 1.98 30.28; O 1.98 1.98 32.23; K 0.00 0.00 32.25; Mo 1.98 1.98 34.21; O 0.00 1.98 34.28; O 1.98 0.00 34.28; Sr 0.00 0.00 36.12; O 1.98 1.98 36.21; Mo 1.98 1.98 38.18; O 0.00 1.98 38.19; O 1.98 0.00 38.19; Sr 0.00 0.00 40.16; O 1.98 1.98 40.16"}}, "notes_on_the_results": {"doubts": ["In this stack, a finer k-mesh moves PBEsol's barriers by up to 0.130 eV (8.4% of its gap), and the voltage across the film from -0.435 to -0.385 V (by 11%).", "In this stack, in r²SCAN+rVV10 a band edge at a face is past the Fermi level, so carriers have spilled into the film and fill its middle. "]}, "run_times": ["r²SCAN+rVV10 relaxation of the film's bulk crystal in VASP (5 atoms): 540 s on 32 vCPUs (AMD EPYC).", "r²SCAN+rVV10, PBEsol, LDA, RPBE, TASK band edges of the film's bulk crystal in VASP (5 atoms): 44 s on 32 vCPUs (AMD EPYC).", "HSE06 band edges of the film's bulk crystal in VASP (5 atoms): 736 s on 32 vCPUs (AMD EPYC).", "r²SCAN+rVV10 Berry phases and PBEsol optical permittivity of the film's bulk crystal in VASP (5 atoms): 486 s on 32 vCPUs (AMD EPYC).", "r²SCAN+rVV10 relaxation of an electrode's bulk crystal in VASP (5 atoms): 350 s on 16 vCPUs (AMD EPYC).", "search for an interface's structure with the learned potential PET-MAD, 2 runs (35 atoms): 32 to 47 s each on 8 vCPUs (AMD EPYC).", "first relaxation of a capacitor with the learned potential PET-MAD (60 atoms): 13 s on 8 vCPUs (AMD EPYC).", "r²SCAN+rVV10 relaxation of a capacitor in VASP, with steps from PET-MAD, 2 runs (60 atoms): 880 to 2,369 s each on 32 vCPUs (AMD EPYC, Intel Xeon).", "r²SCAN+rVV10 single point of a capacitor in VASP, with Bader charges by critic2, 2 runs (60 atoms): 320 to 390 s each on 32 vCPUs (AMD EPYC, Intel Xeon).", "PBEsol, LDA, RPBE single points of a capacitor in VASP (60 atoms): 361 s on 32 vCPUs (AMD EPYC).", "PBEsol single point of a capacitor in VASP (60 atoms): 246 s on 32 vCPUs (Intel Xeon).", "r²SCAN+rVV10 single point of a capacitor with spin in VASP (60 atoms): 1,251 s on 32 vCPUs (AMD EPYC).", "TASK single point of a capacitor in VASP (60 atoms): 383 s on 32 vCPUs (Intel Xeon).", "r²SCAN+rVV10 band edges and Berry phase of a crystal that repeats the film's middle in VASP (5 atoms): 77 s on 32 vCPUs (AMD EPYC)."]}